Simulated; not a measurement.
{"formula": "CoPtSnO6", "space_group": "P4_2nm", "property": "orbital make-up of the electronic states", "method": {"name": "r²SCAN+U (U = 2.3 eV on Co), with Löwdin's projections of the states", "program": "our DFT code", "known_error": "In our tests on eleven compounds of Cr to Ni, VASP's U, which acts on other orbitals than our DFT code's, gave the d states 1 to 9 points more of the valence edge, in one made the lowest empty state another band's, and moved the d states' centre up by up to 0.4 eV and the anion's p down by up to 0.6 in the five where those were compared, while another choice of orbitals often changes a share by 10 to 60% of itself."}, "notes": ["Our DFT code projects the states on free atoms' orbitals, made orthogonal by Löwdin's method, and our own script averages over energy, so counts and shares are approximate.", "A shell's centre is the mean energy of the middle 80% of its filled states, over all its element's atoms, and its marks are the means around their 10% and 90% points. Its count includes its share of the bonds, so a formally empty shell has one too.", "What a shell has below the lowest energy that is counted, as in the 2s bands of N, O and F, is left out, so its count can be short.", "Energies are from the Fermi level, and states are counted down to −12 eV, or −17 for Sn 5s. A shell may have gaps between its marks, so its centre is a mean and needn't be a level. Weight in a distant band can pull a mark far out, and the centre too.", "The U lowers the filled states of the shell that it acts on and raises the empty ones, so these figures depend on its size.", "Densities of states are of both spins, and are converged to about 5%, except beside narrow peaks and in dips. Those at the Fermi level are averaged over about 0.1 eV, so beside a steep edge they take in its tail.", "The rest of the states lies in shells that aren't named, such as most elements' outer s, or in no orbital, as between the atoms. Most metals' empty p shells aren't projected on, so their neighbours' counts and shares take in part of that weight.", "These states are calculated without spin–orbit coupling, which would split Pt 5d and Sn 5p.", "The remaining notes are on the crystal's structure and ground state.", "r²SCAN+U can choose the wrong magnetic order, or give one to a crystal that really has none."], "caution": "The crystal's structure or ground state is in some doubt; see the notes after the results.", "structure": {"cell": {"a": 4.582, "c": 9.461}, "sites": [["Co", "2a", 0, 0, 0], ["Pt", "2a", 0, 0, 0.3317], ["Sn", "2a", 0, 0, 0.6647], ["O", "4c", 0.1868, 0.1868, 0.1658], ["O", "4c", 0.1986, 0.1986, 0.4926], ["O", "4c", 0.2007, 0.2007, 0.8343]], "relaxed_in": "r²SCAN+U (U = 2.3 eV on Co)", "starting_structure": "a calculated one from the Alexandria database"}, "values": {"filled_shells": {"Co 3d": {"electrons_per_atom": 6.8, "centre_eV": -4.91, "lower_mark_eV": -7.3, "upper_mark_eV": -1.6}, "Pt 5d": {"electrons_per_atom": 7.3, "centre_eV": -4.39, "lower_mark_eV": -7.2, "upper_mark_eV": -0.7}, "Sn 5s": {"electrons_per_atom": 0.6, "centre_eV": -6.96, "lower_mark_eV": -8.4, "upper_mark_eV": -2.9}, "Sn 5p": {"electrons_per_atom": 0.8, "centre_eV": -4.7, "lower_mark_eV": -7.2, "upper_mark_eV": -1.7}, "O 2p": {"electrons_per_atom": 5.0, "centre_eV": -3.35, "lower_mark_eV": -6.8, "upper_mark_eV": -0.9}}, "states_at_the_fermi_level_per_eV_per_atom": 0.23, "mean_states_per_eV_per_atom_in_ranges_from_the_fermi_level": {"−1.5 to 0 eV": 0.63, "−0.3 to 0 eV": 0.38, "0 to 0.3 eV": 0.26, "0 to 1.5 eV": 0.15}, "shares_at_the_fermi_level_percent": {"O 2p": 59, "Pt 5d": 32, "Co 3d": 6, "Sn 5p": 1, "the rest": 2}, "states_at_the_fermi_level_per_eV_per_atom_of_its_element": {"Co 3d": 0.12, "Pt 5d": 0.65, "Sn 5s": 0.005, "Sn 5p": 0.02, "O 2p": 0.2}}, "ground_state": {"method": "r²SCAN+U", "program": "our DFT code", "energy_above_hull_meV_per_atom": 83, "magnetic_order": "antiferromagnetic", "kind_of_order_is_decided_in_this_method": false}, "notes_on_the_results": {"notes": ["Within 1.5 eV of the Fermi level the density of states, per eV and atom and averaged over about 0.1 eV, is highest (1.01) at the lower end of that range. Unaveraged, it is under 0.002, as in a gap or a very light band, from about +0.48 to +1.23 eV.", "The remaining notes are on the crystal's structure and ground state.", "The magnetic order is undecided, since the lowest states are too close to rank with confidence.", "The electrons with a U may settle in several states, and this is the lowest that a search found in this cell.", "The crystal comes out as a metal with its U, which suits insulators: a U favours moments, and an order of charges or orbitals that would open a gap can be missed."]}, "run_times": {"this_property": ["Our DFT code, r²SCAN+U single point with density of states (36 atoms, 6×6×6 k-mesh, 11×11×11 k-mesh for the density of states, spin-polarised): 4.8 min on 16 vCPUs (AMD EPYC)."]}}